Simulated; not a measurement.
{"title": "Selective deposition: H₂ [hydrogen] on what Ru(chd)(CO)₃ [tricarbonyl(1,3-cyclohexadiene)ruthenium] leaves on amorphous SiO₂ with 4.1 OH per nm²", "notation": "A star marks what is bound to the surface. ·H marks a molecule or ligand that has taken up a hydrogen. chd is 1,3-cyclohexadiene and CO is carbonyl. Where an atom is called the face's, it may be the fragment's.", "series": [{"series": "Selective deposition: H₂ [hydrogen] on what Ru(chd)(CO)₃ [tricarbonyl(1,3-cyclohexadiene)ruthenium] leaves on each surface", "what_changes": "the surface"}, {"series": "Selective deposition: H₂ [hydrogen] on what each precursor leaves on amorphous SiO₂ with 4.1 OH per nm²", "what_changes": "the precursor"}, {"series": "Selective deposition: each co-reactant on what Ru(chd)(CO)₃ [tricarbonyl(1,3-cyclohexadiene)ruthenium] leaves on amorphous SiO₂ with 4.1 OH per nm²", "what_changes": "the co-reactant"}], "method": {"slab": "The slab was cut from a glass that the learned potential PET-MAD-S 1.6 quenched from the melt, and that r²SCAN+rVV10 relaxed to zero stress. Its lower part is held, and the cut bonds there are capped with H or OH. That potential chose which silanols to condense, and annealed the top, and r²SCAN+rVV10 then chose among several forms. It carries the product of the fastest first reaction that was found, Ru(chd)(CO)₃ → Ru(chd)(CO)₂* + CO. For this record DFT relaxed all but the 34 held atoms of the slab's 120 (RuSi₂₉C₈H₂₀O₆₂), in a periodic cell of 12.05 by 12.04 Å at 91° (1.45 nm²) that is 30 Å high.", "dft": "Plane-wave PAW DFT, with a cutoff of 540 eV (around which the plane waves fade out), the Γ point alone, Gaussian smearing of 0.01 eV and a dipole correction. Each gas is one molecule in a box, at the same cutoff. Structures were converged on r²SCAN+rVV10's own forces, to 0.03 eV/Å unless a doubt says otherwise, by our optimiser, in which a learned potential only chooses the next point. Each energy is then a single point with a search for lower electronic states, magnetic ones included. The values in HSE06-D3(BJ), optB88-vdW, rev-vdW-DF2 and ωB97M-V are such single points on r²SCAN+rVV10's structures, and not those methods' own minima or saddles. ωB97M-V was run only where r²SCAN+rVV10 gives the slab a gap of over 1.2 eV in all the states concerned.", "search_for_poses": "The bound state is the lowest unreacted one that the searches for reactions met, so only places near the reacting sites were tried.", "search_for_reactions": "The sorts of reaction were chosen by rule, from the molecule's groups and the face's sites. Each was searched with the potential PET-MAD (PET-MAD-S 1.6, learned from r²SCAN without spin), with D3(BJ) added, from many docked starts at a few sites of each kind, by climbing from half-made bonds and by driving them. A second search with a learned potential proposed further paths. DFT followed the likeliest paths of the likeliest sorts, going by their tops and by how firmly their products are held. A product is its own path's, and a lower one may lie at another site. No barrier was searched for between the gas, the bound state and a path's own start. A lower path, or another reaction altogether, may exist.", "warnings": "The optimiser's points go through the program's interface for dynamics, which can warn of a trajectory's energy whenever the search jumps to an unrelated structure. A real change of electronic state at a given structure shows against its single point, and is then listed as a doubt.", "states": "All of these are r²SCAN+rVV10's, unless a key names another method. An atom's number is its place in the cell, and a bonded neighbour is any atom within about 1.3 times the sum of the covalent radii, which at a saddle can be a mere contact. Energies count from the surface before the step, with any arriving gas far away. An imaginary wavenumber is from DFT's curvature along a direction that the optimiser's model gave, so its size is a lower limit. A slab's gap and edges are those of the whole thin slab at its k-points, surface states and underside included, so they aren't the material's own. Where a molecule has no bound empty level, its LUMO is a state of its box. The dipole is the whole cell's, and is positive where its positive end is on top. Positions are those of the molecule and the atoms that hold it, with the vacuum along +z."}, "known_errors": ["This method's transition states missed our check against measurements: r²SCAN+rVV10 put 18 of 19, mostly of small molecules on silicon and metals, lower against the gas than experiments do, and was off by 0.38 eV on average (76% of their mean size, or 3.7 decades in a rate at 250 °C), and rev-vdW-DF2 by 0.30 eV (59%). A second check judged r²SCAN+rVV10's mean errors by pass marks that we fixed beforehand. Its measurements are mostly of small molecules, and its desorptions mostly of weakly bound ones, near 200 K. The 55 free-energy barriers to desorption from metals were 22% off, mostly too high, which passes, but is no better than guessing one value for all (rev-vdW-DF2 was 30% off, mostly too low, and misses). Without Au and Ag r²SCAN+rVV10's error is 32%, which would miss. The 31 on bare oxides and graphite were 18% off, which passes (rev-vdW-DF2 was 29% off, and misses). The 20 prefactors of desorption were 1.5 decades off, mostly too high, which only just passes, but is no better than guessing one value for all. The 16 free-energy barriers to a first reaction on metals were 26% off, mostly too low, which misses (rev-vdW-DF2 was 26% off, mostly too low, and misses). The 14 free-energy barriers to a layer's decomposition on metals were 51% off, mostly too high, which misses, and is no better than guessing one value for all (rev-vdW-DF2 was 50% off, and misses). The worst was four times too high, in a perfect layer that left its fragments no free site, and 3 more layers gave no value. The 10 chances that a precursor reacts at a collision were 4.2 decades off, too high in 8, which misses, and is no better than guessing one value for all (rev-vdW-DF2 was 4.0 decades off, too high in 8, and misses). About half of those references are our estimates from the dose that saturates a face, whereas the calculation is for its best site. The 12 chances that H₂ or CH₄ reacts at a collision with a metal were 1.6 decades off, too high in 12, which passes (rev-vdW-DF2 was 1.0 decades off, too high in 10, and passes). The 43 full layers' densities were 27% off, which misses. On metals the outcome was right for 42 of 43 molecules that react on heating, and 18 of 27 that leave whole, which misses. Another 5 of its slowest cases hadn't ended. No rate was checked for a precursor of Mo, Ru or Hf, on a native oxide, or for any precursor on a layer.", "In r²SCAN+rVV10, 39 bound states moved by 0.02 eV on average (1% of the binding), and by 0.2 eV at most. The tops of 34 fastest reactions moved by 0.11 eV (11% of the barrier): four were lower by 0.1 to 0.5 eV, and three were higher, the worst by 0.8 and 1.2 eV. Once a slower reaction's top fell by 0.5 eV, which made it the fastest. Both searches share their potentials and their rules for sites, so they can miss the same path.", "Outside the rates, energies are electronic ones, extrapolated to no smearing, with no zero-point, thermal or entropy terms and no spin–orbit coupling. They hold for this slab and coverage, and the slab's size wasn't varied for this case.", "The face is one ideal slab, without steps, defects or impurities other than any that its description names, and it carries one such molecule in each cell.", "These are calculated steps on ideal slabs, and no forecast of whether or where a film grows, even where the methods agree. A rule that we built on such steps called 22 of 50 published cases of selective deposition rightly (44%), where always saying “no selectivity” gets 25.", "The SiO₂ slab isn't in its lowest form. The values here count from the slab as it was prepared, unless they say otherwise."], "doubts": ["This is one patch of 1.5 nm² of one glass, whose sites differ from each other and from other patches'. It has strained small rings, and hollows about 5 Å deep.", "The fragment is taken as given. By r²SCAN+rVV10 at 250 °C and 10 Pa it forms at 10^-9.3 s⁻¹ for each site. That first reaction has doubts of its own."], "binding": {"value": {"quantity": "adsorption energy, which is negative where it binds. With its sign turned it's the barrier to desorption, if none lies in the way of adsorption", "eV": {"r²SCAN+rVV10": -0.07, "HSE06-D3(BJ)": -0.05, "optB88-vdW": -0.06, "rev-vdW-DF2": -0.02}, "agreement": "The slab's 4 methods with dispersion agree on the sign, and span 0.05 eV, about a value near zero."}, "held_by": "no bond or hydrogen bond, going by distances", "shortest_distances_Å": {"its H to the face's H": 2.26}, "states": {"the surface alone": {"bonded_neighbours_Å": {"O92": "H93 0.96, Si71 1.61", "H101": "O100 0.96"}, "bader_charges_e": {"O92": -1.45, "H101": 0.63}, "gap_eV": {"r²SCAN+rVV10": 3.1, "HSE06-D3(BJ)": 3.94}, "band_edges_from_the_vacuum_eV": {"r²SCAN+rVV10": {"highest_filled": -5.24, "lowest_empty": -2.14}, "HSE06-D3(BJ)": {"highest_filled": -5.71, "lowest_empty": -1.78}}, "dipole_e_Å": -0.35}, "the free molecule": {"bonded_neighbours_Å": {"H121": "H122 0.74", "H122": "H121 0.74"}, "bader_charges_e": {"H121": 0.0, "H122": 0.0}, "homo_lumo_gap_eV": {"r²SCAN+rVV10": 10.91, "HSE06-D3(BJ)": 11.49}}, "the bound molecule": {"bonded_neighbours_Å": {"O92": "H93 0.96, Si71 1.61", "H101": "O100 0.96", "H121": "H122 0.75", "H122": "H121 0.75"}, "bader_charges_e": {"O92": -1.44, "H101": 0.63, "H121": 0.01, "H122": -0.01, "sum over the atoms from the gas": 0.0}, "gap_eV": {"r²SCAN+rVV10": 3.09, "HSE06-D3(BJ)": 3.92}, "dipole_e_Å": -0.44}}, "vibrations": {"method": "r²SCAN+rVV10, harmonic, with imaginary wavenumbers written as negative", "moving_atoms": "H2", "zero_point_energy_less_the_reactants_eV": 0.09, "wavenumbers_per_cm": [4363, 445, 314, 302, 279, 234]}, "positions_Å": "Si71 -1.75 0.78 14.53; O92 -0.86 0.96 15.86; H93 0.07 0.73 15.87; O100 -0.92 5.30 15.85; H101 -0.13 4.80 16.07; H121 1.30 3.18 14.98; H122 0.58 3.00 14.91"}, "reactions": [{"sort": "displacement of the whole fragment from the face", "equation": "Ru(chd)(CO)₂* + H₂ → Ru(chd)(CO)₂(H₂), which leaves the face", "outcome": "All the structures that it had calculated, on any proposed path, were then linked to their near neighbours. The top that is given is the highest structure on the lowest such chain from the whole molecule to a product of this sort, perhaps at another site. That product is the one given on the surface. The products apart are the first search's, at the same site. Any doubts or notes on a saddle or a path are the first search's.", "doubts": ["Its top is the highest structure on the lowest way through all that DFT's search calculated, and may be no true saddle.", "Some of these results are doubtful; see the notes after them."], "values": [{"quantity": "barrier, from the bound molecule to the approximate top", "eV": {"r²SCAN+rVV10": 0.12, "HSE06-D3(BJ)": 0.09, "optB88-vdW": 0.05, "rev-vdW-DF2": 0.05}, "agreement": "The slab's 4 methods with dispersion span 0.07 eV, or 58% of r²SCAN+rVV10's value."}, {"quantity": "energy of the approximate top, from the reactants apart", "eV": {"r²SCAN+rVV10": 0.05, "HSE06-D3(BJ)": 0.04, "optB88-vdW": -0.01, "rev-vdW-DF2": 0.02, "ωB97M-V": 0.11}, "agreement": "The slab's 5 methods with dispersion lie on both sides of zero, and span 0.12 eV, about a value near zero."}, {"quantity": "reaction energy with all the products on the surface, from the reactants apart", "eV": {"r²SCAN+rVV10": -0.56, "HSE06-D3(BJ)": -0.65, "optB88-vdW": -0.46, "rev-vdW-DF2": -0.5, "ωB97M-V": -0.55}, "agreement": "The slab's 5 methods with dispersion agree on the sign, and span 0.19 eV, or 34% of r²SCAN+rVV10's value."}, {"quantity": "reaction energy with the by-product in the gas, from the reactants apart", "eV": {"r²SCAN+rVV10": 0.48, "HSE06-D3(BJ)": 0.48, "optB88-vdW": 0.81, "rev-vdW-DF2": 0.43, "ωB97M-V": 0.46}, "agreement": "The slab's 5 methods with dispersion agree on the sign, and span 0.38 eV, or 79% of r²SCAN+rVV10's value."}, {"quantity": "desorption energy of the by-product, which includes the surface's relaxation afterwards, with no barrier searched for", "eV": {"r²SCAN+rVV10": 1.04, "HSE06-D3(BJ)": 1.14, "optB88-vdW": 1.27, "rev-vdW-DF2": 0.93, "ωB97M-V": 1.02}, "agreement": "The slab's 5 methods with dispersion agree on the sign, and span 0.34 eV, or 33% of r²SCAN+rVV10's value."}], "states": [{"state": "the approximate top", "lengths_Å": {"Ru102–H122": 4.27, "Ru102–O98": 2.81, "Ru102–H121": 3.6, "H121–H122": 0.74}, "bonded_neighbours_Å": {"O98": "H99 0.98, Si74 1.62", "Ru102": "C117 1.85, C119 1.87, C108 2.11, C107 2.17, C106 2.23, C105 2.29", "H121": "H122 0.74", "H122": "H121 0.74"}, "bader_charges_e": {"O98": -1.48, "Ru102": 0.78, "H121": 0.01, "H122": -0.01}, "gap_eV": {"r²SCAN+rVV10": 2.75, "HSE06-D3(BJ)": 3.59}, "dipole_e_Å": -0.34}, {"state": "the surface after the step", "is": "a minimum", "bonded_neighbours_Å": {"O98": "H99 0.98, Si74 1.59"}, "bader_charges_e": {"O98": -1.49}, "gap_eV": {"r²SCAN+rVV10": 6.22, "HSE06-D3(BJ)": 7.34}, "band_edges_from_the_vacuum_eV": {"r²SCAN+rVV10": {"highest_filled": -8.16, "lowest_empty": -1.93}, "HSE06-D3(BJ)": {"highest_filled": -9.09, "lowest_empty": -1.75}}, "dipole_e_Å": -0.49}, {"state": "the products together on the surface", "bonded_neighbours_Å": {"O98": "H99 0.98, Si74 1.60", "Ru102": "H121 1.80, H122 1.81, C117 1.85, C119 1.90, C108 2.16, C107 2.19, C106 2.21, C105 2.23", "H121": "H122 0.84, Ru102 1.80", "H122": "H121 0.84, Ru102 1.81"}, "bader_charges_e": {"O98": -1.5, "Ru102": 0.79, "H121": -0.01, "H122": 0.02}, "gap_eV": {"r²SCAN+rVV10": 3.92, "HSE06-D3(BJ)": 4.74}, "dipole_e_Å": -0.3}], "positions_Å": {"the approximate top": "Si74 7.34 1.88 14.86; O98 7.00 2.82 16.13; H99 7.38 3.72 16.05; Ru102 4.38 3.84 16.00; C103 2.50 5.68 17.45; C104 2.56 4.45 18.38; C105 3.88 3.71 18.24; C106 5.07 4.43 18.03; C107 5.03 5.55 17.17; C108 3.73 5.77 16.57; H109 2.41 6.61 18.03; H110 1.61 5.64 16.82; H111 2.45 4.77 19.42; H112 1.74 3.77 18.18; H113 3.95 2.77 18.76; H114 6.03 4.03 18.35; H115 5.90 6.14 16.91; H116 3.67 6.51 15.78; C117 2.77 3.00 15.61; O118 1.64 2.74 15.48; C119 4.73 4.38 14.24; O120 4.90 4.74 13.16; H121 5.26 0.73 17.58; H122 5.46 0.32 18.17", "the surface after the step": "Si74 7.39 1.85 14.88; O98 7.33 2.75 16.19; H99 7.55 3.70 16.07"}, "notes_on_the_results": {"doubts": ["Its top has no imaginary vibration among the atoms that were moved, so it's very flat, or needs more of the face to move."]}}, {"sort": "transfer of its hydrogen to the fragment's chd", "equation": "Ru(chd)(CO)₂* + H₂ → RuH(CO)₂(chd·H)*, and then RuC₈H₁₀O₂ leaves to the gas", "outcome": "All the structures that it had calculated, on any proposed path, were then linked to their near neighbours. The top that is given is the highest structure on the lowest such chain from the whole molecule to a product of this sort, perhaps at another site. That product lies at about -0.8 eV in r²SCAN+rVV10, but the products that are given are the first search's. Any doubts or notes on a saddle or a path are the first search's. The by-product was then taken away and the rest relaxed by DFT, with no saddle for its leaving searched for.", "doubts": ["Its top is the highest structure on the lowest way through all that DFT's search calculated, and may be no true saddle.", "Some of these results are doubtful; see the notes after them."], "values": [{"quantity": "barrier, from the bound molecule to the approximate top", "eV": {"r²SCAN+rVV10": 0.12, "HSE06-D3(BJ)": 0.09, "optB88-vdW": 0.05, "rev-vdW-DF2": 0.05}, "agreement": "The slab's 4 methods with dispersion span 0.07 eV, or 58% of r²SCAN+rVV10's value."}, {"quantity": "energy of the approximate top, from the reactants apart", "eV": {"r²SCAN+rVV10": 0.05, "HSE06-D3(BJ)": 0.04, "optB88-vdW": -0.01, "rev-vdW-DF2": 0.02}, "agreement": "The slab's 4 methods with dispersion lie on both sides of zero, and span 0.06 eV, about a value near zero."}, {"quantity": "reaction energy with all the products on the surface, from the reactants apart", "eV": {"r²SCAN+rVV10": -0.83, "HSE06-D3(BJ)": -0.99, "optB88-vdW": -0.68, "rev-vdW-DF2": -0.73}, "agreement": "The slab's 4 methods with dispersion agree on the sign, and span 0.31 eV, or 37% of r²SCAN+rVV10's value."}, {"quantity": "reaction energy with the by-product in the gas, from the reactants apart", "eV": {"r²SCAN+rVV10": 0.32, "HSE06-D3(BJ)": 0.33, "optB88-vdW": 0.72, "rev-vdW-DF2": 0.35}, "agreement": "The slab's 4 methods with dispersion agree on the sign, and span 0.40 eV, or 125% of r²SCAN+rVV10's value."}, {"quantity": "desorption energy of the by-product, which includes the surface's relaxation afterwards, with no barrier searched for", "eV": {"r²SCAN+rVV10": 1.16, "HSE06-D3(BJ)": 1.31, "optB88-vdW": 1.4, "rev-vdW-DF2": 1.07}, "agreement": "The slab's 4 methods with dispersion agree on the sign, and span 0.33 eV, or 28% of r²SCAN+rVV10's value."}], "notes": ["Where two minima follow each other on the path, the saddle between them wasn't located. They can differ in conformation or in bonding."], "states": [{"state": "the approximate top", "lengths_Å": {"H122–C108": 5.93, "Ru102–H121": 3.6, "H121–H122": 0.74, "Ru102–C108": 2.11}, "bonded_neighbours_Å": {"Ru102": "C117 1.85, C119 1.87, C108 2.11, C107 2.17, C106 2.23, C105 2.29", "C108": "H116 1.09, C107 1.45, C103 1.51, Ru102 2.11", "H121": "H122 0.74", "H122": "H121 0.74"}, "bader_charges_e": {"Ru102": 0.78, "C108": -0.06, "H121": 0.01, "H122": -0.01}, "gap_eV": {"r²SCAN+rVV10": 2.75, "HSE06-D3(BJ)": 3.59}, "dipole_e_Å": -0.34}, {"state": "the path's end", "is": "a minimum", "energy_eV": -0.83, "lengths_Å": {"H122–C108": 1.17, "Ru102–H121": 1.63, "H121–H122": 2.43, "Ru102–C108": 2.43}, "bonded_neighbours_Å": {"Ru102": "H121 1.63, H122 1.94, C117 1.82, C119 1.90, C107 2.18, C106 2.20, C105 2.24, C108 2.43", "C108": "H116 1.09, H122 1.17, C107 1.50, C103 1.53, Ru102 2.43", "H121": "Ru102 1.63", "H122": "C108 1.17, Ru102 1.94"}, "bader_charges_e": {"Ru102": 0.8, "C108": -0.03, "H121": -0.24, "H122": -0.04, "sum over the atoms from the gas": -0.29}, "gap_eV": {"r²SCAN+rVV10": 3.65, "HSE06-D3(BJ)": 4.54}, "dipole_e_Å": -0.2, "other_bonds_since_the_reactants": "Ru102–H122 formed"}, {"state": "the product without its by-product", "gap_eV": {"r²SCAN+rVV10": 6.23, "HSE06-D3(BJ)": 7.35}, "dipole_e_Å": -0.48}], "notes_on_the_results": {"doubts": ["A stretch of that way, between two like minima, has no located saddle, and a higher one may lie there.", "Its top has no imaginary vibration among the atoms that were moved, so it's very flat, or needs more of the face to move.", "Its by-product was taken away and the rest relaxed. A short scan of any bond that held it met nothing harder than the reaction itself, but no saddle was searched for, so the rate is an upper limit.", "At saddle 1 none of the step's own bonds is clearly forming or breaking: each is either well beyond a bond's length or little changed by the unstable mode, in which Ru102 moves most. So it's either a very loose saddle or that of another motion on the way, such as a group's turning. Values that rest on it are this path's, and a better path may lie lower."]}}, {"sort": "displacement of the fragment's CO", "equation": "Ru(chd)(CO)₂* + H₂ → Ru(chd)(CO)(H₂)* + CO", "outcome": "All the structures that it had calculated, on any proposed path, were then linked to their near neighbours. The top that is given is the highest structure on the lowest such chain from the whole molecule to a product of this sort, perhaps at another site. That product is the one given on the surface. The products apart are the first search's, at the same site. Any doubts or notes on a saddle or a path are the first search's.", "doubts": ["Its top is the highest structure on the lowest way through all that DFT's search calculated, and may be no true saddle."], "values": [{"quantity": "barrier, from the bound molecule to the approximate top", "eV": {"r²SCAN+rVV10": 1.4, "HSE06-D3(BJ)": 1.2, "optB88-vdW": 1.39, "rev-vdW-DF2": 1.38}, "agreement": "The slab's 4 methods with dispersion span 0.20 eV, or 14% of r²SCAN+rVV10's value."}, {"quantity": "energy of the approximate top, from the reactants apart", "eV": {"r²SCAN+rVV10": 1.33, "HSE06-D3(BJ)": 1.15, "optB88-vdW": 1.33, "rev-vdW-DF2": 1.36, "ωB97M-V": 0.98}, "agreement": "The slab's 5 methods with dispersion agree on the sign, and span 0.38 eV, or 29% of r²SCAN+rVV10's value."}, {"quantity": "reaction energy with all the products on the surface, from the reactants apart", "eV": {"r²SCAN+rVV10": 1.22, "HSE06-D3(BJ)": 1.05, "optB88-vdW": 1.21, "rev-vdW-DF2": 1.23, "ωB97M-V": 0.9}, "agreement": "The slab's 5 methods with dispersion agree on the sign, and span 0.33 eV, or 27% of r²SCAN+rVV10's value."}, {"quantity": "reaction energy with the by-product in the gas, from the reactants apart", "eV": {"r²SCAN+rVV10": 1.51, "HSE06-D3(BJ)": 1.37, "optB88-vdW": 1.61, "rev-vdW-DF2": 1.57, "ωB97M-V": 1.08}, "agreement": "The slab's 5 methods with dispersion agree on the sign, and span 0.53 eV, or 35% of r²SCAN+rVV10's value."}, {"quantity": "desorption energy of the by-product, which includes the surface's relaxation afterwards, with no barrier searched for", "eV": {"r²SCAN+rVV10": 0.29, "HSE06-D3(BJ)": 0.33, "optB88-vdW": 0.39, "rev-vdW-DF2": 0.33, "ωB97M-V": 0.19}, "agreement": "The slab's 5 methods with dispersion agree on the sign, and span 0.20 eV, or 69% of r²SCAN+rVV10's value."}], "notes": ["Where two minima follow each other on the path, the saddle between them wasn't located. They can differ in conformation or in bonding."], "states": [{"state": "the approximate top", "lengths_Å": {"Ru102–H122": 1.79, "Ru102–C119": 3.16, "Ru102–H121": 1.79, "H121–H122": 0.84}, "bonded_neighbours_Å": {"Ru102": "H122 1.79, H121 1.79, C117 1.82, C105 2.10, C108 2.17, C106 2.18, C107 2.21", "C119": "O120 1.13", "H121": "H122 0.84, Ru102 1.79", "H122": "H121 0.84, Ru102 1.79"}, "bader_charges_e": {"Ru102": 0.7, "C119": 1.23, "H121": 0.0, "H122": -0.01}, "gap_eV": {"r²SCAN+rVV10": 2.94, "HSE06-D3(BJ)": 3.98}, "dipole_e_Å": -0.45}, {"state": "the surface after the step", "is": "a minimum", "lengths_Å": {"Ru102–H122": 1.78, "Ru102–H121": 1.78, "H121–H122": 0.85}, "bonded_neighbours_Å": {"Ru102": "H122 1.78, H121 1.78, C117 1.84, C105 2.09, C108 2.16, C106 2.19, C107 2.20", "H121": "H122 0.85, Ru102 1.78", "H122": "H121 0.85, Ru102 1.78"}, "bader_charges_e": {"Ru102": 0.71, "H121": -0.03, "H122": 0.0}, "gap_eV": {"r²SCAN+rVV10": 3.06, "HSE06-D3(BJ)": 4.07}, "band_edges_from_the_vacuum_eV": {"r²SCAN+rVV10": {"highest_filled": -5.31, "lowest_empty": -2.25}, "HSE06-D3(BJ)": {"highest_filled": -5.89, "lowest_empty": -1.82}}, "dipole_e_Å": -0.47}, {"state": "the products together on the surface", "bonded_neighbours_Å": {"Ru102": "H122 1.79, H121 1.80, C117 1.83, C105 2.10, C108 2.16, C106 2.18, C107 2.20, O120 2.28", "C119": "O120 1.13", "H121": "H122 0.84, Ru102 1.80", "H122": "H121 0.84, Ru102 1.79"}, "bader_charges_e": {"Ru102": 0.75, "C119": 1.21, "H121": 0.0, "H122": -0.01}, "gap_eV": {"r²SCAN+rVV10": 3.37, "HSE06-D3(BJ)": 4.38}, "dipole_e_Å": -0.47}], "notes_on_the_results": {"doubts": ["At its path's end the fragment's metal has lost its last bond to the face, which the equation doesn't show."]}}], "rates": {"about": "Rates are by transition-state theory, from each named method's energies on r²SCAN+rVV10's structures, with a value for each temperature. The spread is the range of the methods' logarithms. rev-vdW-DF2 and optB88-vdW are close kin, so their agreement shows little. Gases are ideal, with their translation, rigid rotation, symmetry number and spin. Calculated vibrations are r²SCAN+rVV10's harmonic ones, of the whole molecule and of the surface's light atoms that it engages. A small imaginary one counts as real, and any under 50 cm⁻¹ is raised to that. Estimated vibrations come from a rule of ours, which turns a gas's rigid motions into soft vibrations and is fitted to calculated ones, so their prefactors are only typical ones. On 919 calculated states, most of them outside that fit, it misses the free energy's thermal part by 12% on average (about 13-fold in a rate at 280 °C), and by far more with bulky ligands, so it's shifted to match a like calculated state where there is one. Where H₂ meets a precursor's fragment, the estimate for a top or an added product is instead the median of the like calculated ones, which misses those by 7% on average. Every site is taken to cover 0.2 nm², to match the calculated one, to ignore its neighbours and to trap each molecule that strikes it while it's empty. Desorption follows from that by detailed balance. “At once” marks a constant over kT/h, about 10¹³ s⁻¹, where this theory fails and no spread is given. A reaction's rate is how fast an unreacted site is converted for good, if that were its only reaction. A product can fall back until its by-product leaves, or until a further step uses it up, which is assumed to take a second. Only the time that a site spends unreacted is counted, so a rate can exceed that step's. The rate includes the wait for a molecule, so it can't exceed the collisions, and methods that all reach that limit may still differ on the barrier. Tunnelling, other conformers and a weakly bound molecule's free gliding are left out, so the spread isn't the whole error. These are single steps on an ideal face, and not rates of growth.", "celsius": [150, 250, 350, 450], "gas_pressure_Pa": 10, "log10_collisions_with_a_site_per_second": [5.3, 5.2, 5.2, 5.1], "the_whole_molecule": {"vibrations": "calculated", "entropy_of_adsorption_J_per_mol_K_at_250_C_and_1_bar": -97, "desorption": {"log10_rate_constant_per_second": {"r²SCAN+rVV10": ["at once", "at once", "at once", "at once"], "rev-vdW-DF2": ["at once", "at once", "at once", "at once"], "optB88-vdW": ["at once", "at once", "at once", "at once"], "HSE06-D3(BJ)": ["at once", "at once", "at once", "at once"]}}, "log10_share_of_sites_taken_if_it_did_not_react": {"r²SCAN+rVV10": [-9.1, -9.1, -9.1, -9.1], "rev-vdW-DF2": [-9.7, -9.6, -9.5, -9.4], "optB88-vdW": [-9.3, -9.2, -9.2, -9.2], "HSE06-D3(BJ)": [-9.4, -9.3, -9.3, -9.2], "spread": [0.6, 0.5, 0.4, 0.3]}}, "reactions": [{"equation": "Ru(chd)(CO)₂* + H₂ → Ru(chd)(CO)₂(H₂), which leaves the face", "note": "An approximate top stands in for its transition state, so its rate is rough.", "vibrations": "calculated and estimated", "over_its_transition_state_from_the_bound_molecule": {"log10_prefactor_per_second_at_250_C": 13.3, "arrhenius_activation_energy_eV_at_250_C": {"r²SCAN+rVV10": 0.12, "rev-vdW-DF2": 0.04, "optB88-vdW": 0.05, "HSE06-D3(BJ)": 0.09}, "log10_rate_constant_per_second": {"r²SCAN+rVV10": [11.9, 12.2, 12.4, 12.5], "rev-vdW-DF2": [12.9, 12.9, 13.0, 13.0], "optB88-vdW": [12.8, 12.9, 13.0, 13.0], "HSE06-D3(BJ)": [12.3, 12.5, 12.6, 12.7], "spread": [1.0, 0.7, 0.6, 0.5]}}, "log10_reverse_rate_constant_per_second": {"r²SCAN+rVV10": [7.7, 9.1, 10.0, 10.7], "rev-vdW-DF2": [8.8, 10.0, 10.7, 11.3], "optB88-vdW": [9.7, 10.6, 11.3, 11.8], "HSE06-D3(BJ)": [6.7, 8.2, 9.3, 10.1], "ωB97M-V": [7.2, 8.6, 9.6, 10.3], "spread": [3.0, 2.4, 2.0, 1.7]}, "desorption_of_its_by_product": {"log10_prefactor_per_second_at_250_C": 18.2, "arrhenius_activation_energy_eV_at_250_C": {"r²SCAN+rVV10": 0.92, "rev-vdW-DF2": 0.81, "optB88-vdW": 1.15, "HSE06-D3(BJ)": 1.02, "ωB97M-V": 0.9}, "log10_rate_constant_per_second": {"r²SCAN+rVV10": [7.2, 9.3, 10.8, 11.7], "rev-vdW-DF2": [8.5, 10.4, 11.6, 12.5], "optB88-vdW": [4.4, 7.1, 8.9, 10.1], "HSE06-D3(BJ)": [6.1, 8.4, 10.0, 11.1], "ωB97M-V": [7.5, 9.5, 10.9, 11.9], "spread": [4.1, 3.3, 2.7, 2.4]}}, "log10_chance_that_a_colliding_molecule_reacts_before_it_leaves": {"r²SCAN+rVV10": [-3.1, -2.3, -2.0, -1.8], "rev-vdW-DF2": [-2.6, -2.0, -1.7, -1.5], "optB88-vdW": [-6.9, -5.1, -3.8, -3.0], "HSE06-D3(BJ)": [-3.1, -2.3, -1.9, -1.7], "spread": [4.3, 3.1, 2.1, 1.5]}, "log10_rate_per_site_per_second_if_it_were_the_only_reaction": {"r²SCAN+rVV10": [2.2, 2.9, 3.2, 3.4], "rev-vdW-DF2": [2.7, 3.2, 3.5, 3.6], "optB88-vdW": [-1.7, 0.1, 1.3, 2.2], "HSE06-D3(BJ)": [2.2, 2.9, 3.3, 3.4], "spread": [4.4, 3.1, 2.2, 1.4]}}, {"equation": "Ru(chd)(CO)₂* + H₂ → RuH(CO)₂(chd·H)*, and then RuC₈H₁₀O₂ leaves to the gas", "note": "An approximate top stands in for its transition state, so its rate is rough.", "vibrations": "calculated and estimated", "over_its_transition_state_from_the_bound_molecule": {"log10_prefactor_per_second_at_250_C": 12.9, "arrhenius_activation_energy_eV_at_250_C": {"r²SCAN+rVV10": 0.11, "rev-vdW-DF2": 0.04, "optB88-vdW": 0.04, "HSE06-D3(BJ)": 0.08}, "log10_rate_constant_per_second": {"r²SCAN+rVV10": [11.6, 11.9, 12.0, 12.2], "rev-vdW-DF2": [12.5, 12.6, 12.6, 12.7], "optB88-vdW": [12.4, 12.5, 12.6, 12.6], "HSE06-D3(BJ)": [11.9, 12.1, 12.3, 12.4], "spread": [0.9, 0.7, 0.6, 0.5]}}, "log10_reverse_rate_constant_per_second": {"r²SCAN+rVV10": [4.7, 6.6, 7.9, 8.9], "rev-vdW-DF2": [6.4, 7.9, 9.1, 9.9], "optB88-vdW": [7.2, 8.7, 9.7, 10.4], "HSE06-D3(BJ)": [3.0, 5.2, 6.8, 7.9], "spread": [4.2, 3.5, 2.9, 2.5]}, "desorption_of_its_by_product": {"log10_prefactor_per_second_at_250_C": 17.9, "arrhenius_activation_energy_eV_at_250_C": {"r²SCAN+rVV10": 1.08, "rev-vdW-DF2": 0.99, "optB88-vdW": 1.32, "HSE06-D3(BJ)": 1.23}, "log10_rate_constant_per_second": {"r²SCAN+rVV10": [5.1, 7.5, 9.2, 10.4], "rev-vdW-DF2": [6.1, 8.4, 9.9, 11.0], "optB88-vdW": [2.2, 5.2, 7.2, 8.7], "HSE06-D3(BJ)": [3.2, 6.0, 7.9, 9.3], "spread": [3.9, 3.2, 2.7, 2.3]}}, "log10_chance_that_a_colliding_molecule_reacts_before_it_leaves": {"r²SCAN+rVV10": [-3.0, -2.5, -2.3, -2.1], "rev-vdW-DF2": [-2.9, -2.3, -2.1, -1.9], "optB88-vdW": [-7.2, -5.4, -4.2, -3.4], "HSE06-D3(BJ)": [-2.9, -2.5, -2.2, -2.0], "spread": [4.3, 3.1, 2.1, 1.5]}, "log10_rate_per_site_per_second_if_it_were_the_only_reaction": {"r²SCAN+rVV10": [2.3, 2.7, 2.9, 3.0], "rev-vdW-DF2": [2.4, 2.9, 3.1, 3.2], "optB88-vdW": [-1.9, -0.2, 1.0, 1.7], "HSE06-D3(BJ)": [2.4, 2.7, 3.0, 3.1], "spread": [4.3, 3.1, 2.1, 1.5]}}, {"equation": "Ru(chd)(CO)₂* + H₂ → Ru(chd)(CO)(H₂)* + CO", "note": "An approximate top stands in for its transition state, so its rate is rough.", "vibrations": "calculated and estimated", "over_its_transition_state_from_the_bound_molecule": {"log10_prefactor_per_second_at_250_C": 13.3, "log10_rate_constant_per_second": {"r²SCAN+rVV10": [-3.3, -0.1, 2.0, 3.6], "rev-vdW-DF2": [-3.1, 0.1, 2.2, 3.7], "optB88-vdW": [-3.2, 0.0, 2.1, 3.6], "HSE06-D3(BJ)": [-0.8, 1.9, 3.7, 5.0], "spread": [2.5, 2.0, 1.7, 1.4]}}, "log10_rate_per_site_per_second_if_it_were_the_only_reaction": {"r²SCAN+rVV10": [-12.9, -9.5, -7.3, -5.7], "rev-vdW-DF2": [-13.5, -9.9, -7.6, -5.9], "optB88-vdW": [-13.9, -10.2, -7.7, -6.0], "HSE06-D3(BJ)": [-11.1, -8.0, -6.0, -4.5], "spread": [2.8, 2.2, 1.7, 1.5]}}]}, "run_times": ["r²SCAN+rVV10 relaxation, with the learned potential PET-MAD choosing the steps, 22 runs (101 to 122 atoms): 75 to 217 s each on 16 vCPUs (AMD EPYC, Intel Xeon).", "r²SCAN+rVV10 single point, with a search for lower electronic states, 50 runs (101 to 122 atoms): 68 to 339 s each on 16 vCPUs (AMD EPYC, Intel Xeon).", "r²SCAN+rVV10 relaxation of a molecule in the DFT code, with the learned potential PET-MAD choosing the steps, 5 runs (2 to 21 atoms): 11 to 109 s each on 8 vCPUs (AMD EPYC, Intel Xeon).", "r²SCAN+rVV10 single point of a molecule in the DFT code, with a search for lower electronic states, 5 runs (2 to 21 atoms): 15 to 114 s each on 8 vCPUs (AMD EPYC, Intel Xeon).", "search for the step's paths with the learned potential PET-MAD and D3(BJ), 3 runs (122 atoms): 1,875 to 2,884 s each on 32 vCPUs (Intel Xeon).", "first guesses at the step's saddles with the learned potential PET-MAD and D3(BJ), 3 runs (122 atoms): 283 to 390 s each on 16 vCPUs (Intel Xeon).", "searches for saddles and their ends with a learned potential, and not DFT, 9 runs (122 atoms): 8 to 154 s each on one shared H100.", "turning groups about their bonds, with no energies, 3 runs: 2 s each on 4 vCPUs (AMD EPYC).", "checks of the proposed structures with the learned potential PET-MAD and D3(BJ), 3 runs (122 atoms): 335 to 545 s each on 8 vCPUs (Intel Xeon).", "r²SCAN+rVV10 search for saddles and their ends in the DFT code, with the learned potential PET-MAD choosing the steps, 3 runs (122 atoms): 2,199 to 2,530 s each on 32 vCPUs (AMD EPYC, Intel Xeon).", "r²SCAN+rVV10 search for saddles and their ends in the DFT code, with the learned potential PET-MAD choosing the steps, 7 runs (122 atoms): 1,213 to 15,112 s each on 16 vCPUs (AMD EPYC, Intel Xeon).", "anneals by molecular dynamics, and relaxations with a learned potential, and not DFT, 5 runs (101 to 122 atoms): 10 to 25 s each on one shared H100.", "rev-vdW-DF2 single point of a molecule in the DFT code, with a search for lower electronic states, 5 runs (2 to 21 atoms): 10 to 63 s each on 8 vCPUs (AMD EPYC, Intel Xeon).", "optB88-vdW single point of a molecule in the DFT code, with a search for lower electronic states, 5 runs (2 to 21 atoms): 10 to 66 s each on 8 vCPUs (AMD EPYC, Intel Xeon).", "HSE06-D3(BJ) single point of a molecule in the DFT code, with a search for lower electronic states, 3 runs (2 atoms): 9 to 11 s each on 8 vCPUs (AMD EPYC).", "ωB97M-V single point of a molecule in the DFT code, with a search for lower electronic states, 3 runs (2 atoms): 25 to 26 s each on 8 vCPUs (AMD EPYC).", "rev-vdW-DF2 single point, with a search for lower electronic states, 6 runs (101 to 122 atoms): 42 to 69 s each on 16 vCPUs (AMD EPYC, Intel Xeon).", "optB88-vdW single point, with a search for lower electronic states, 6 runs (101 to 122 atoms): 47 to 72 s each on 16 vCPUs (AMD EPYC, Intel Xeon).", "HSE06-D3(BJ) single point, with a search for lower electronic states, 6 runs (101 to 122 atoms): 144 to 431 s each on 16 vCPUs (AMD EPYC, Intel Xeon).", "ωB97M-V single point, with a search for lower electronic states, 5 runs (101 to 122 atoms): 550 to 1,260 s each on 16 vCPUs (AMD EPYC, Intel Xeon).", "rev-vdW-DF2 single points on 4 structures in the DFT code, with a search for lower electronic states, 3 runs (122 atoms): 139 to 162 s each on 16 vCPUs (AMD EPYC).", "optB88-vdW single points on 4 structures in the DFT code, with a search for lower electronic states, 3 runs (122 atoms): 146 to 328 s each on 16 vCPUs (AMD EPYC).", "HSE06-D3(BJ) single points on 4 structures in the DFT code, with a search for lower electronic states, 3 runs (122 atoms): 655 to 855 s each on 16 vCPUs (AMD EPYC).", "ωB97M-V single points on 4 structures in the DFT code, with a search for lower electronic states, 2 runs (122 atoms): 2,670 to 2,926 s each on 16 vCPUs (AMD EPYC).", "rev-vdW-DF2 single points on 7 structures in the DFT code, with a search for lower electronic states (122 atoms): 262 s on 16 vCPUs (AMD EPYC).", "optB88-vdW single points on 7 structures in the DFT code, with a search for lower electronic states (122 atoms): 864 s on 16 vCPUs (Intel Xeon).", "HSE06-D3(BJ) single points on 7 structures in the DFT code, with a search for lower electronic states (122 atoms): 2,270 s on 16 vCPUs (Intel Xeon).", "rev-vdW-DF2 single points on 6 structures in the DFT code, with a search for lower electronic states (122 atoms): 662 s on 16 vCPUs (Intel Xeon).", "optB88-vdW single points on 6 structures in the DFT code, with a search for lower electronic states (122 atoms): 856 s on 16 vCPUs (Intel Xeon).", "HSE06-D3(BJ) single points on 6 structures in the DFT code, with a search for lower electronic states (122 atoms): 1,817 s on 16 vCPUs (Intel Xeon).", "a run of the DFT code that needed more memory, 3 runs (122 atoms): 1,516 to 3,636 s each on 16 vCPUs (AMD EPYC, Intel Xeon).", "ωB97M-V single points on 6 structures in the DFT code, with a search for lower electronic states (122 atoms): 4,208 s on 32 vCPUs (Intel Xeon).", "HSE06-D3(BJ) single point of a molecule in the DFT code, with a search for lower electronic states, 2 runs (21 atoms): 61 to 166 s each on 16 vCPUs (AMD EPYC, Intel Xeon).", "ωB97M-V single point of a molecule in the DFT code, with a search for lower electronic states, 2 runs (21 atoms): 91 to 173 s each on 16 vCPUs (AMD EPYC, Intel Xeon).", "ωB97M-V single points on 4 structures in the DFT code, with a search for lower electronic states (122 atoms): 2,181 s on 32 vCPUs (Intel Xeon).", "r²SCAN+rVV10 force constants by finite differences in the DFT code, 29 runs (120 to 122 atoms): 135 to 831 s each on 16 vCPUs (AMD EPYC, Intel Xeon).", "r²SCAN+rVV10 force constants by finite differences in the DFT code, 3 runs (2 to 21 atoms): 25 to 1,324 s each on 8 vCPUs (AMD EPYC, Intel Xeon).", "ωB97M-V single point, with a search for lower electronic states (122 atoms): 508 s on 32 vCPUs (AMD EPYC)."]}